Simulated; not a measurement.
{"formula": "Au3Sn2", "space_group": "P-3m1", "property": "plasma frequency and Fermi velocity", "method": {"name": "r²SCAN", "program": "The DFT code and BoltzTraP2 26.3.1", "known_error": "In our tests on 28 metals, its plasma frequencies missed the measured ones by 13% in the median and were mostly too high, most of all in the magnets Fe and FeSn, at 1.7 and 2.6 times the measured."}, "notes": ["BoltzTraP2 interpolated the bands from 210 irreducible k-points. The sums over the Fermi surface are at 300 K, without spin–orbit coupling. The plasma frequency is Drude's, unscreened. All electrons are taken to have one mean free path λ, which isn't calculated. Correlations that make electrons heavier are left out."], "values": {"plasma_frequency_eV": 6.78, "rms_fermi_velocity_1e5_m_per_s": 11.1, "resistivity_times_mean_free_path_1e-16_ohm_m2": 12.2, "lowest_plasma_frequency_eV": 6.66, "highest_plasma_frequency_eV": 7.0, "resistivity_times_mean_free_path_along_best_axis_1e-16_ohm_m2": 11.8, "resistivity_times_mean_free_path_along_worst_axis_1e-16_ohm_m2": 12.4}, "structure": {"cell": {"a": 4.641, "c": 6.014}, "sites": [["Au", "1a", 0, 0, 0], ["Au", "2d", "1/3", "2/3", 0.2119], ["Sn", "2d", "1/3", "2/3", 0.6999]], "relaxed_in": "r²SCAN", "starting_structure": "a calculated one from the Alexandria database"}, "ground_state": {"method": "r²SCAN", "program": "dft", "energy_above_hull_meV_per_atom": 57, "magnetic_order": "none"}, "notes_on_the_results": {"notes": ["The plasma frequency is 6.66 eV in the ab plane and 7.00 along c, with a root mean square of 6.78. On their own k-mesh, these sums have 0.32 states per eV and atom at the Fermi level.", "The resistivity times λ is 12.4 × 10⁻¹⁶ Ω m² in the ab plane and 11.8 along c, with a harmonic mean of 12.2."]}, "run_times": {"this_property": ["r²SCAN single point with band energies, 3 runs (5 atoms, 525 k-points): from 22 s (bands at 94 k-points) to 40 s (bands at 320 k-points) on 4 vCPUs (Intel Xeon), summing to 93 s.", "BoltzTraP2, band interpolation and Boltzmann transport, 2 runs (5 atoms, 5 bands): 12 s (210 irreducible k-points) and 13 s (94 irreducible k-points) on 4 vCPUs (AMD EPYC).", "Together these used 7.9 vCPU-minutes."]}}